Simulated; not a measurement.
{"material": "amorphous La₂Hf₂O₇", "defect": "Mo in place of Hf", "method": "These results are calculated by density functional theory, in the hybrid HSE06 unless a key names another functional. The film is modelled by 6 periodic cells, with no surface, which were chosen from 8 for a low energy and a wide gap. First the learned potential PET-MAD-S 1.6 quenched them from the melt at about 80 K/ps, with springs to keep hot anions from pairing. r²SCAN then aged each by keeping whichever of over 100 local disturbances lowered it, and r²SCAN+rVV10 relaxed it to zero stress. Plain r²SCAN then relaxed its atoms once more. Each site is a random Hf atom of a cell. The film only relaxes about the defect, and isn't melted or annealed with it, so an impurity that was there during growth may be bonded otherwise. Our plane-wave PAW DFT code relaxed each charge at fixed volume and spin, first in r²SCAN (500 eV) from distorted starts and from the neighbouring charges' structures, and then in HSE06 (450 eV) from the best of those, at Γ. Spin–orbit coupling and zero-point motion are left out. Charged cells have Kumagai and Oba's correction, and vertical levels that of Gake et al., both in our own code, with the film's dielectric constants from perturbation theory in r²SCAN, at Γ in one to three of its cells.", "known_error": "In our tests, mostly on vacancies, H and main-group guests in oxides and nitrides, a site's thermodynamic level in HSE06 moved by 0.05 eV in VASP at the same structures (root mean square), by 0.2 in a cell four times as large, and by 0.2 with 60% more starts, which moved a mean of six sites by 0.1. Most hardly moved, and a few by 1 eV or more. Those starts moved HSE06's vertical levels by 0.4 eV, and formation energies in both HSE06 and r²SCAN by 0.2, apart from two sites in Si₃N₄. Where we compared them, HSE06's gaps of such cells lay from about 1.5 eV under measured ones (SiO₂ and AlN) to about 1 over (Nb₂O₅), so whether a level near an edge is in a real film's gap isn't settled.", "check_against_measurements": "In HSE06, eleven vertical levels in amorphous oxides were 0.9 eV from measured absorption, photoemission and detrapping energies (root mean square), which misses our bar of 0.6, though an absorption also has the attraction that these leave out. The error in a change was 1.2 eV, against 2.1 for predicting none. HSE06's thermodynamic levels in two silicate glasses failed against redox potentials in melts: under 80% of pairs were in order, and changes were worse than predicting none. A melt compensates each charge and these cells don't, and the errors follow the defect's charge, by about 1 eV for each unit.", "definitions": "A level is the Fermi level at which two relaxed charges are equal in energy, whatever barrier lies between them. A vertical level keeps the atoms of its first charge, and has no attraction between electron and hole. Each method's edges are its own highest filled and lowest empty levels of the same cell with nothing added. They can be tail states, and they and the film's own traps can lie on the miscoordinated atoms that a fast quench leaves. U is the level at which a charge gains an electron less that at which it loses one. It is given only at sites where every carrier is on or beside the defect, and the spin on the Mo changes in both steps with no bond between anions made or broken, so its mean needn't be the difference of the mean levels. A carrier counts as spread if under about half of it lies in a sphere of 15 atoms' volume. So small a cell can't hold a shallow, hydrogen-like state. A state with no unpaired electron is spin-restricted. Each method has its own state of each charge, which is the lowest that it found, except that one with a spread carrier has to be 0.7 eV lower to count, and one with a carrier trapped elsewhere 0.5 eV. Charges that weren't tried can be lower, as the film itself can trap further carriers. A bond is any contact within 0.45 Å of the covalent radii's sum that no third atom bridges at over 80°. Formation energies have the Fermi level at the method's own valence edge, and exchange atoms with bcc Mo and hcp Hf. They leave out what the glass itself gained, where undoing the defect shows a gain. If the Mo held all the change, its formal valence would be the charge plus 4. An atom's spin or share is that in its Voronoi cell.", "charges_tried": ["+2", "+1", "0", "−1"], "site": "3 of 6", "place_angstrom": [6.96, 2.97, 3.93], "bonds_of_the_Hf_that_was_there_in_r2scan": "O at 2.02, O at 2.03, O at 2.07, O at 2.10, O at 2.11, O at 2.21 Å", "the_host_cells_atoms_by_number_of_bonds_in_r2scan": {"Hf": {"5": 3, "6": 16, "7": 1}, "La": {"5": 1, "6": 3, "7": 7, "8": 8, "9": 1}, "O": {"3": 20, "4": 47, "5": 3}}, "structure_before_relaxing_made_from_the_r2scan_host": {"lattice_angstrom": [[11.878, 0.213, 0.035], [0.215, 11.761, 0.107], [0.031, 0.102, 11.601]], "positions_angstrom": {"Hf1": [8.32, 0.22, 1.72], "Hf2": [8.9, 5.42, 9.93], "Hf3": [9.6, 3.2, 1.26], "Hf4": [8.86, 8.99, 3.37], "Hf5": [3.09, 10.81, 6.84], "Hf6": [11.25, 7.83, 5.2], "Hf7": [8.63, 0.11, 5.78], "Hf8": [8.34, 3.37, 7.38], "Hf9": [8.2, 1.29, 10.08], "Hf10": [3.01, 11.13, 1.53], "Hf11": [10.87, 5.51, 7.36], "Hf12": [6.69, 7.65, 9.82], "Hf13": [4.72, 1.98, 1.8], "Hf14": [0.87, 2.73, 1.65], "Hf15": [2.46, 3.64, 7.59], "Hf16": [12.36, 8.85, 8.2], "Hf17": [5.81, 8.55, 2.03], "Hf18": [3.46, 4.99, 1.31], "Hf19": [4.3, 4.86, 4.51], "La20": [11.92, 11.23, 11.11], "La21": [5.7, 1.19, 7.35], "La22": [5.98, 11.13, 4.28], "La23": [7.05, 5.65, 1.49], "La24": [11.6, 6.52, 1.8], "La25": [3.09, 8.28, 11.35], "La26": [5.18, 4.05, 9.68], "La27": [0.02, 12.08, 7.2], "La28": [9.1, 9.24, 11.42], "La29": [11.3, 2.83, 9.51], "La30": [7.27, 6.34, 5.54], "La31": [2.79, 1.07, 9.82], "La32": [2.66, 8.25, 4.17], "La33": [1.42, 5.57, 10.1], "La34": [-1.32, 3.19, 4.52], "La35": [8.71, 8.99, 7.62], "La36": [4.11, 7.35, 7.68], "La37": [5.72, 10.82, 10.55], "La38": [2.62, 1.7, 4.64], "La39": [11.44, -0.19, 3.33], "O40": [7.03, 1.4, 5.2], "O41": [1.76, 3.27, 9.64], "O42": [10.84, 7.6, 7.4], "O43": [2.39, 10.52, -0.37], "O44": [8.33, 1.93, 0.34], "O45": [7.36, 10.03, 2.22], "O46": [9.73, 1.57, 2.54], "O47": [10.02, 0.65, 9.77], "O48": [0.94, 5.0, 7.61], "O49": [10.21, 10.87, 1.39], "O50": [0.65, 0.71, 9.46], "O51": [1.02, 7.27, 0.22], "O52": [3.57, 5.73, 11.05], "O53": [6.6, 7.38, 7.77], "O54": [8.24, 3.83, 5.38], "O55": [6.61, 1.35, 2.47], "O56": [8.28, 1.33, 7.6], "O57": [9.63, 7.95, 1.83], "O58": [4.84, 8.41, 9.79], "O59": [9.13, 5.0, 0.32], "O60": [3.68, 9.11, 6.22], "O61": [1.93, 9.9, 2.62], "O62": [4.82, 9.22, 3.61], "O63": [3.64, 5.18, 8.39], "O64": [3.09, 3.83, 5.69], "O65": [1.45, 10.37, 8.0], "O66": [6.83, 5.65, 10.36], "O67": [10.8, 9.4, 4.0], "O68": [7.43, 9.58, 9.54], "O69": [8.7, 3.3, 9.53], "O70": [5.19, 3.88, 1.0], "O71": [4.59, 9.8, 0.91], "O72": [10.36, 1.11, 5.24], "O73": [10.9, 5.29, 9.55], "O74": [10.77, 5.75, 5.37], "O75": [11.31, 2.68, 0.22], "O76": [8.23, 3.85, 2.61], "O77": [10.13, 10.65, 6.89], "O78": [1.21, 0.68, 1.27], "O79": [7.32, 10.61, 6.35], "O80": [3.87, 0.41, 2.86], "O81": [4.89, 2.86, 3.86], "O82": [4.78, 6.4, 5.62], "O83": [0.61, 7.05, 3.71], "O84": [8.97, 8.03, 5.23], "O85": [11.13, 9.45, 9.7], "O86": [3.12, 5.68, 3.22], "O87": [3.99, 2.48, 8.36], "O88": [1.44, 4.62, 0.89], "O89": [6.41, 3.6, 7.66], "O90": [7.94, 11.42, 11.49], "O91": [1.64, 11.42, 5.45], "O92": [8.78, 5.41, 7.77], "O93": [8.81, 7.41, 9.81], "O94": [6.26, 4.95, 3.9], "O95": [1.96, 7.69, 9.03], "O96": [2.93, 2.95, 2.04], "O97": [4.73, 6.87, 1.54], "O98": [4.23, 11.32, 8.5], "O99": [11.12, 4.16, 2.37], "O100": [0.59, 2.06, 3.55], "O101": [10.52, 3.43, 7.15], "O102": [0.98, 8.34, 6.09], "O103": [6.22, 1.19, 9.64], "O104": [4.39, 12.73, 11.95], "O105": [6.98, 8.09, 11.87], "O106": [1.58, 1.91, 6.97], "O107": [7.24, 7.52, 3.21], "O108": [8.74, 11.14, 3.92], "O109": [4.19, 0.26, 5.72], "Mo110": [6.96, 2.97, 3.93]}}, "gap_in_hse06_ev": 5.34, "gap_in_r2scan_ev": 4.25, "levels": [{"charges": "+2/+1", "above_valence_edge_in_hse06_ev": 2.08, "below_conduction_edge_in_hse06_ev": 3.26, "above_valence_edge_in_r2scan_ev": 1.52}, {"charges": "+1/0", "above_valence_edge_in_hse06_ev": 2.78, "below_conduction_edge_in_hse06_ev": 2.56, "above_valence_edge_in_r2scan_ev": 2.15}, {"charges": "0/−1", "above_valence_edge_in_hse06_ev": 3.51, "below_conduction_edge_in_hse06_ev": 1.83, "above_valence_edge_in_r2scan_ev": 2.82}], "vertical_levels": [{"from_charge": "+2", "to_charge": "+1", "above_valence_edge_in_hse06_ev": 3.15, "below_conduction_edge_in_hse06_ev": 2.19}, {"from_charge": "+1", "to_charge": "+2", "above_valence_edge_in_hse06_ev": 1.03, "below_conduction_edge_in_hse06_ev": 4.31}, {"from_charge": "+1", "to_charge": "0", "above_valence_edge_in_hse06_ev": 3.9, "below_conduction_edge_in_hse06_ev": 1.44}, {"from_charge": "0", "to_charge": "+1", "above_valence_edge_in_hse06_ev": 1.67, "below_conduction_edge_in_hse06_ev": 3.68}, {"from_charge": "0", "to_charge": "−1", "above_valence_edge_in_hse06_ev": 4.6, "below_conduction_edge_in_hse06_ev": 0.75}, {"from_charge": "−1", "to_charge": "0", "above_valence_edge_in_hse06_ev": 2.42, "below_conduction_edge_in_hse06_ev": 2.92}], "u_by_charge_in_hse06_ev": {"+1": 0.69, "0": 0.74}, "states_in_hse06": [{"charge": "+2", "unpaired_electrons": 0, "lowest_of_the_charges_tried_at_fermi_levels": "below 2.08 eV", "formation_energy_in_r2scan_ev": 1.89, "correction_included_in_hse06_ev": 0.11, "bonds_of_the_added_Mo": "O at 1.79, O at 1.82, O at 1.89, O at 1.92, O at 1.97, O at 2.19 Å", "unpaired_electrons_tried_in_either_method": [0], "starts": {"HSE06": 1, "r²SCAN": 8}, "largest_force_ev_per_angstrom": 0.017, "relaxed_positions_of_atoms_that_moved_over_0.15_angstrom": {"Hf5": [3.19, 10.74, 6.94], "Hf15": [2.32, 3.65, 7.5], "La32": [2.57, 8.38, 4.17], "La34": [-0.9, 3.12, 4.75], "La39": [11.31, -0.25, 3.28], "O40": [7.06, 1.55, 5.03], "O50": [0.67, 0.73, 9.29], "O56": [8.24, 1.38, 7.43], "O61": [1.85, 10.14, 2.67], "O76": [8.02, 3.61, 2.62], "O78": [1.48, 0.88, 0.87], "O81": [5.1, 2.87, 3.89], "O87": [3.82, 2.42, 8.25], "O91": [1.79, 11.45, 5.63], "O100": [0.67, 1.87, 3.41], "O106": [1.1, 2.3, 6.52]}}, {"charge": "+1", "unpaired_electrons": 1, "carriers": "on or beside the defect", "lowest_of_the_charges_tried_at_fermi_levels": "above 2.08 eV and below 2.78 eV", "formation_energy_in_r2scan_ev": 3.4, "correction_included_in_hse06_ev": -0.01, "bonds_of_the_added_Mo": "O at 1.85, O at 1.91, O at 1.93, O at 2.01, O at 2.04, O at 2.12 Å", "atoms_with_most_spin": [{"atom": "Mo110", "spin": 0.78}], "unpaired_electrons_tried_in_either_method": [1], "starts": {"HSE06": 1, "r²SCAN": 10}, "largest_force_ev_per_angstrom": 0.03, "relaxed_positions_of_atoms_that_moved_over_0.15_angstrom": {"O40": [7.1, 1.54, 5.11], "O82": [4.92, 6.34, 5.66], "O106": [1.47, 2.01, 6.87]}}, {"charge": "0", "unpaired_electrons": 2, "carriers": "on or beside the defect", "lowest_of_the_charges_tried_at_fermi_levels": "above 2.78 eV and below 3.51 eV", "formation_energy_in_r2scan_ev": 5.55, "bonds_of_the_added_Mo": "O at 1.93, O at 1.97, O at 2.00, O at 2.05, O at 2.11, O at 2.27 Å", "atoms_with_most_spin": [{"atom": "Mo110", "spin": 1.54}], "unpaired_electrons_tried_in_either_method": [0, 2], "starts": {"HSE06": 1, "r²SCAN": 12}, "largest_force_ev_per_angstrom": 0.04, "relaxed_positions_of_atoms_that_moved_over_0.15_angstrom": {"O76": [8.3, 3.8, 2.75], "O82": [4.91, 6.28, 5.66], "O94": [6.25, 4.94, 3.72]}}, {"charge": "−1", "unpaired_electrons": 3, "carriers": "on or beside the defect", "lowest_of_the_charges_tried_at_fermi_levels": "above 3.51 eV", "formation_energy_in_r2scan_ev": 8.37, "correction_included_in_hse06_ev": 0.16, "bonds_of_the_added_Mo": "O at 2.03, O at 2.06, O at 2.11, O at 2.11, O at 2.15, O at 2.36 Å", "atoms_with_most_spin": [{"atom": "Mo110", "spin": 2.29}, {"atom": "O40", "spin": 0.11, "from_the_added_atom_angstrom": 2.0, "bonds": "Mo at 2.03, Hf at 2.11, La at 2.52, La at 2.53 Å"}], "other_minima": [{"uncorrected_energy_over_this_in_hse06_ev": 0.44, "unpaired_electrons": 1}], "unpaired_electrons_tried_in_either_method": [1, 3], "starts": {"HSE06": 2, "r²SCAN": 11}, "largest_force_ev_per_angstrom": 0.031, "relaxed_positions_of_atoms_that_moved_over_0.15_angstrom": {"La34": [-1.47, 3.17, 4.45], "O54": [8.16, 3.95, 5.45], "O76": [8.43, 3.9, 2.79], "O82": [4.91, 6.26, 5.67], "O94": [6.26, 4.95, 3.73]}}]}